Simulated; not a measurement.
{"formula": "TlNpTiCl6", "space_group": "P-31c", "property": "electric field gradients and quadrupole couplings", "method": {"name": "r²SCAN+U (U = 1 eV on Np and 1.4 eV on Ti)", "program": "dft", "known_error": "In our tests on 74 crystals, none a known magnet or with a U, 83 quadrupole couplings lay typically 10% from the measured ones, but small ones can be far off, and in four salts with nearly degenerate d orbitals Fe's Mössbauer splittings were mostly 1.6 to 3 times too large."}, "notes": ["The gradients are for atoms at rest. Vzz is the tensor's principal value of largest size. A coupling is the size of eQVzz/h, for the isotope's tabulated quadrupole moment Q (Stone, IAEA, INDC(NDS)-0833, 2021).", "Spin–orbit coupling is left out, which can move the gradients at and beside Tl and Np. In our tests it moved some heavy elements' by next to nothing, and Bi's in Bi₂Se₃ by over half.", "We haven't compared a gradient at Tl with measurement, so the known error doesn't cover it.", "The gradients are those of the magnetic state, whose order, uneven filling of the orbitals or slight distortion can give a site a gradient or an asymmetry that the structure's symmetry forbids. Where it makes a site's atoms differ, the largest is given. An NQR line leaves out the hyperfine field of that order, which would split it.", "The remaining notes are on the crystal's structure and ground state.", "The ground state's moments on neptunium are the spins alone, without the orbital moments that spin–orbit coupling brings. The real moments on neptunium, and their order, may be quite different, or they may vanish.", "In our tests on five chlorides and bromides, the gap in r²SCAN with a U was up to 1.5 eV too narrow.", "r²SCAN+U can choose the wrong magnetic order, or give one to a crystal that really has none."], "caution": "Some of these results are doubtful; see the notes after them.", "values": {"sites": {"Tl": {"Vzz_1e21_V_per_m2": -3.67, "asymmetry": 0.21}, "Np": {"Vzz_1e21_V_per_m2": null}, "Ti": {"Vzz_1e21_V_per_m2": 4.37, "asymmetry": 0.01, "isotope": "49Ti", "quadrupole_coupling_size_MHz": 26.1, "highest_NQR_line_MHz": 5.59}, "Cl": {"Vzz_1e21_V_per_m2": -4.98, "asymmetry": 0.42, "isotope": "35Cl", "quadrupole_coupling_size_MHz": 9.85, "highest_NQR_line_MHz": 5.06}}}, "structure": {"cell": {"a": 6.94, "c": 13.874}, "sites": [["Tl", "2b", 0, 0, 0], ["Np", "2c", "1/3", "2/3", 0.25], ["Ti", "2d", "2/3", "1/3", 0.25], ["Cl", "12i", 0.0202, 0.3723, 0.6433]], "relaxed_in": "r²SCAN+U (U = 1 eV on Np and 1.4 eV on Ti)", "starting_structure": "a calculated one from the Alexandria database"}, "ground_state": {"method": "r²SCAN+U", "program": "dft", "energy_above_hull_meV_per_atom": 50, "magnetic_order": "antiferromagnetic", "kind_of_order_is_decided_in_this_method": false}, "notes_on_the_results": {"notes": ["In 10²¹ V/m², Vzz comes out as +14.3 (asymmetry 0.98) at Np. That isn't given as a value, since the f shell may be partly filled, and this calculation can't be relied on for which of its orbitals are filled.", "By Löwdin's projections, Cl's p orbital along the axis of Vzz holds 1.89 electrons, and the two across it 1.79 each on average. These counts move charge from anions to cations, so they compare only between sites with like neighbours, and to about 0.03 electron. In our tests an imbalance of under 0.2 electron followed the gradient poorly.", "Where the asymmetry is near 1, Vzz's sign and axis say little.", "The remaining notes are on the crystal's structure and ground state.", "The magnetic order is undecided, since the lowest states are too close to rank with confidence.", "The gap depends on the order: in r²SCAN+U and on the same k-points, another state, with a net moment of 2.0 μB per formula unit, has a gap that is 0.05 eV narrower.", "An order of the f orbitals strains the crystal by up to 1.0% and shifts atoms by up to 0.06 Å, which is averaged out in the structure that is given.", "The electrons with a U may settle in several states, and this is the lowest that a search found in this cell. An order of f orbitals can distort a crystal far more here than it really does."]}, "run_times": {"this_property": ["r²SCAN+U single point with electric field gradients (18 atoms, 75 k-points, spin-polarised): 2.5 min on 16 vCPUs (Intel Xeon).", "r²SCAN+U single point (18 atoms, 75 k-points, spin-polarised): 1.7 min on 16 vCPUs (Intel Xeon).", "Together these used 67 vCPU-minutes."]}}